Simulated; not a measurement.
{"formula": "Fe3Rh12Cu", "space_group": "P4/mmm", "property": "orbital make-up of the electronic states", "method": {"name": "r²SCAN, with Löwdin's projections of the states", "program": "our DFT code", "known_error": "In our tests on 61 crystals, our DFT code and VASP agreed within 0.05 eV on a centre and 1 point on a share nine times in ten, but another choice of orbitals often changes a share by 10 to 60% of itself, and typically moves a centre by 0.1 eV, or by 0.3 for an early metal's d and 0.7 for a metal's p."}, "notes": ["Our DFT code projects the states on free atoms' orbitals, made orthogonal by Löwdin's method, and our own script averages over energy, so counts and shares are approximate.", "A shell's centre is the mean energy of the middle 80% of its filled states, over all its element's atoms, and its marks are the means around their 10% and 90% points. Its count includes its share of the bonds, so a formally empty shell has one too.", "Energies are from the Fermi level, and states are counted down to −12 eV. A shell may have gaps between its marks, so its centre is a mean and needn't be a level. Weight in a distant band can pull a mark far out, and the centre too.", "Densities of states are of both spins, and are converged to about 5%, except beside narrow peaks and in dips. Those at the Fermi level are averaged over about 0.1 eV, so beside a steep edge they take in its tail.", "The rest of the states lies in shells that aren't named, such as most elements' outer s, or in no orbital, as between the atoms. Most metals' empty p shells aren't projected on, so their neighbours' counts and shares take in part of that weight.", "The remaining notes are on the crystal's structure and ground state.", "r²SCAN puts the magnetic metals Cr, Fe and Co too low in energy beside many of their compounds, so one that has been made can seem unstable, most of all where that element is among its competing phases.", "r²SCAN can give a metal moments that are too large, or that the real one lacks, and can choose the wrong order."], "caution": "The crystal's structure or ground state is in some doubt; see the notes after the results.", "structure": {"cell": {"a": 3.775, "c": 15.069}, "sites": [["Fe", "1a", 0, 0, 0], ["Fe", "2g", 0, 0, 0.2521], ["Rh", "1c", 0.5, 0.5, 0], ["Rh", "1d", 0.5, 0.5, 0.5], ["Rh", "2h", 0.5, 0.5, 0.2492], ["Rh", "4i", 0, 0.5, 0.125], ["Rh", "4i", 0, 0.5, 0.3744], ["Cu", "1b", 0, 0, 0.5]], "relaxed_in": "r²SCAN", "starting_structure": "a calculated one from the Alexandria database"}, "values": {"filled_shells": {"Fe 3d": {"electrons_per_atom": 6.4, "centre_eV": -3.68, "lower_mark_eV": -5.5, "upper_mark_eV": -1.1}, "Rh 4d": {"electrons_per_atom": 8.3, "centre_eV": -2.84, "lower_mark_eV": -5.2, "upper_mark_eV": -0.6}, "Cu 3d": {"electrons_per_atom": 9.7, "centre_eV": -2.7, "lower_mark_eV": -4.3, "upper_mark_eV": -1.1}}, "states_at_the_fermi_level_per_eV_per_atom": 0.88, "mean_states_per_eV_per_atom_in_ranges_from_the_fermi_level": {"−1.5 to 0 eV": 1.41, "−0.3 to 0 eV": 1.14, "0 to 0.3 eV": 0.82, "0 to 1.5 eV": 1.03}, "shares_at_the_fermi_level_percent": {"Rh 4d": 79, "Fe 3d": 9, "Cu 3d": 2, "the rest": 10}, "states_at_the_fermi_level_per_eV_per_atom_of_its_element": {"Fe 3d": 0.41, "Rh 4d": 0.92, "Cu 3d": 0.35}}, "ground_state": {"method": "r²SCAN", "program": "our DFT code", "energy_above_hull_meV_per_atom": 43, "magnetic_order": "antiferromagnetic", "kind_of_order_is_decided_in_this_method": false}, "notes_on_the_results": {"notes": ["Within 1.5 eV of the Fermi level the density of states, per eV and atom and averaged over about 0.1 eV, is highest (1.61) at −0.60 eV. Within 1.5 eV of the Fermi level it is lowest (0.81) at +0.20 eV.", "The remaining notes are on the crystal's structure and ground state.", "The magnetic order is undecided, since the lowest states are too close to rank with confidence."]}, "run_times": {"this_property": ["Our DFT code, r²SCAN single point with density of states (32 atoms, 300 k-points, 867-point k-mesh for the density of states, spin-polarised): 12 min on 16 vCPUs (Intel Xeon)."]}}